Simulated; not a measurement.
{"formula": "Ni2MnGa", "space_group": "Fm-3m", "property": "relaxed structure and ground state", "method": {"name": "PBE", "program": "dft", "in_general": "The crystal is relaxed with density functional theory in a plane-wave PAW code, using PBE, a GGA functional, with spin. DFT starts from a learned potential's guess (PET-MAD or PET-OMat) where that lies near the starting structure, and from the starting structure too where the guess goes far. A few collinear magnetic orders are tried wherever a moment survives, and the relaxation keeps the starting symmetry unless such an order lowers it. All this is at 0 K, for perfectly ordered crystals, without zero-point energy, spin–orbit coupling, a Hubbard U or long-range dispersion forces."}, "structure": {"cell": {"a": 5.804}, "sites": [["Ni", "8c", 0.25, 0.25, 0.25], ["Mn", "4a", 0, 0, 0], ["Ga", "4b", 0.5, 0.5, 0.5]], "relaxed_in": "PBE", "starting_structure": "a calculated one from the Materials Project", "before_relaxation": {"space_group": "Fm-3m", "cell": {"a": 5.768}, "sites": [["Ni", "8c", 0.25, 0.25, 0.25], ["Mn", "4a", 0, 0, 0], ["Ga", "4b", 0.5, 0.5, 0.5]]}}, "values": {"volume_Å3_per_atom": 12.22, "density_g_per_cm3": 8.22, "formation_energy_eV_per_atom": -0.27, "band_gap_eV": 0.0, "magnetic_order": "ferromagnetic", "net_spin_moment_μB_per_formula_unit": 4.13, "largest_atomic_spin_moment_μB": 3.32}, "notes_on_the_results": {"notes": ["Relaxed Ni₂MnGa: space group Fm-3m, 4 atoms in the primitive cell, 12.22 Å³ per atom, 8.22 g/cm³", "Neighbours: Ni has 4 Mn at 2.51 Å, 4 Ga at 2.51 Å and 6 Ni at 2.90 Å. Mn has 8 Ni at 2.51 Å and 6 Ga at 2.90 Å. Ga has 8 Ni at 2.51 Å and 6 Mn at 2.90 Å.", "Formation energy: −0.270 eV per atom, from ferromagnetic fcc Ni (space group Fm-3m), α-Mn (space group I-43m, taken as ferrimagnetic, unlike the real metal) and α-Ga (space group Cmce).", "Magnetism: ferromagnetic, with a net moment of 4.13 μB per formula unit (μ₀M = 0.984 T). The moments within atomic spheres, whose radii are about 0.4 of each atom's shortest bond and so grow with it, are Ni 0.38, Mn 3.32, Ga −0.03 μB.", "This is the lowest state found from six collinear starts. On the structure relaxed from parallel spins, rougher runs with fewer k-points give the states these energies in meV per Mn, by the share of Mn–Mn pairs that are opposed: parallel, 0; 1/4 at 4.10 Å and half at 5.80 Å, +49; 2/3 at 4.10 Å and 1/3 at 5.80 Å, +63; half at 4.10 Å and all at 5.80 Å, +64. With each relaxed and with the full k-points, the best other state of short period lies 68 meV per Mn higher. An order that turns over less often, as with two layers up and two down, or unevenly, as with one spin in four, lies closer to parallel spins, at +49 meV per Mn in the rougher runs, but isn't counted as the best other state. At least one more order whose period is longer than the shortest in its direction lies closer too, and isn't counted either. The list leaves out further states, from +78 up.", "Band gap (PBE): none, so it is a metal. The density of states at the Fermi level, averaged over about 0.1 eV, is 0.67 per eV per atom. Its spin polarisation is 31%, in favour of the minority spin."]}, "run_times": {"this_calculation": ["PBE single point, 10 runs (spin-polarised): from 4 s (4 atoms, 6×6×6 k-mesh) to 34 s (16 atoms, 256 k-points, light settings) on 4 vCPUs, summing to 2.3 min.", "PBE relaxation, 2 runs (4 atoms, spin-polarised): 24 s (9×9×9 k-mesh, 5 steps) and 75 s (16×16×16 k-mesh, 4 steps) on 4 vCPUs (Intel Xeon).", "PBE relaxation (8 atoms, 864 k-points, spin-polarised, 4 steps): 15 s on 16 vCPUs (AMD EPYC).", "PBE single point with band energies (4 atoms, 16×16×16 k-mesh, bands at 145 k-points, spin-polarised): 15 s on 4 vCPUs (AMD EPYC).", "Together these used 21 vCPU-minutes."]}}